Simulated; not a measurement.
{"material": "amorphous Nb₂O₅", "defect": "C in place of O", "method": "These results are calculated by density functional theory, in the hybrid HSE06 unless a key names another functional. The film is modelled by 6 periodic cells, with no surface, which were chosen from 8 for a low energy and a wide gap. First the learned potential PET-MAD-S 1.6 quenched them from the melt at about 60 K/ps, with springs to keep hot anions from pairing. r²SCAN then aged each by keeping whichever of over 100 local disturbances lowered it, and r²SCAN+rVV10 relaxed it to zero stress. Plain r²SCAN then relaxed its atoms once more. Each site is a random O atom of a cell. The film only relaxes about the defect, and isn't melted or annealed with it, so an impurity that was there during growth may be bonded otherwise. Our plane-wave PAW DFT code relaxed each charge at fixed volume and spin, first in r²SCAN (500 eV) from distorted starts and from the neighbouring charges' structures, and then in HSE06 (450 eV) from the best of those, at Γ. Spin–orbit coupling and zero-point motion are left out. Charged cells have Kumagai and Oba's correction, and vertical levels that of Gake et al., both in our own code, with the film's dielectric constants from perturbation theory in r²SCAN, at Γ in one to three of its cells.", "known_error": "In our tests, mostly on vacancies, H and main-group guests in oxides and nitrides, a site's thermodynamic level in HSE06 moved by 0.05 eV in VASP at the same structures (root mean square), by 0.2 in a cell four times as large, and by 0.2 with 60% more starts, which moved a mean of six sites by 0.1. Most hardly moved, and a few by 1 eV or more. Those starts moved HSE06's vertical levels by 0.4 eV, and formation energies in both HSE06 and r²SCAN by 0.2, apart from two sites in Si₃N₄. Where we compared them, HSE06's gaps of such cells lay from about 1.5 eV under measured ones (SiO₂ and AlN) to about 1 over (Nb₂O₅), so whether a level near an edge is in a real film's gap isn't settled.", "check_against_measurements": "In HSE06, eleven vertical levels in amorphous oxides were 0.9 eV from measured absorption, photoemission and detrapping energies (root mean square), which misses our bar of 0.6, though an absorption also has the attraction that these leave out. The error in a change was 1.2 eV, against 2.1 for predicting none. HSE06's thermodynamic levels in two silicate glasses failed against redox potentials in melts: under 80% of pairs were in order, and changes were worse than predicting none. A melt compensates each charge and these cells don't, and the errors follow the defect's charge, by about 1 eV for each unit.", "warnings": ["Some of these results are doubtful; see the notes after them."], "definitions": "A level is the Fermi level at which two relaxed charges are equal in energy, whatever barrier lies between them. A vertical level keeps the atoms of its first charge, and has no attraction between electron and hole. Each method's edges are its own highest filled and lowest empty levels of the same cell with nothing added. They can be tail states, and they and the film's own traps can lie on the miscoordinated atoms that a fast quench leaves. U is the level at which a charge gains an electron less that at which it loses one. It is given only at sites where every carrier is on or beside the defect, so its mean needn't be the difference of the mean levels. A carrier counts as spread if under about half of it lies in a sphere of 15 atoms' volume. So small a cell can't hold a shallow, hydrogen-like state. A state with no unpaired electron is spin-restricted. Each method has its own state of each charge, which is the lowest that it found, except that one with a spread carrier has to be 0.7 eV lower to count, and one with a carrier trapped elsewhere 0.5 eV. Charges that weren't tried can be lower, as the film itself can trap further carriers. A bond is any contact within 0.45 Å of the covalent radii's sum that no third atom bridges at over 80°. Formation energies have the Fermi level at the method's own valence edge, and exchange atoms with graphite and O₂ molecules. They leave out what the glass itself gained, where undoing the defect shows a gain. An atom's spin or share is that in its Voronoi cell.", "charges_tried": ["+2", "+1", "0", "−1", "−2"], "site": "1 of 6", "place_angstrom": [6.32, 7.53, 2.49], "bonds_of_the_O_that_was_there_in_r2scan": "Nb at 1.89, Nb at 2.01 Å", "the_host_cells_atoms_by_number_of_bonds_in_r2scan": {"Nb": {"5": 5, "6": 20, "7": 5}, "O": {"2": 46, "3": 28, "4": 1}}, "structure_before_relaxing_made_from_the_r2scan_host": {"lattice_angstrom": [[11.512, -0.015, 0.574], [-0.01, 10.748, 0.64], [0.573, 0.649, 11.351]], "positions_angstrom": {"Nb1": [6.66, 9.51, 2.52], "Nb2": [5.42, 9.87, 7.7], "Nb3": [1.35, 2.4, 8.86], "Nb4": [9.35, 10.82, 0.12], "Nb5": [4.85, 7.41, 5.69], "Nb6": [8.28, 1.23, 5.79], "Nb7": [1.37, 9.52, 9.82], "Nb8": [2.93, 7.28, 12.13], "Nb9": [1.31, 6.14, 6.34], "Nb10": [6.07, 6.37, 10.17], "Nb11": [9.18, 4.32, 4.48], "Nb12": [0.21, 3.39, 5.44], "Nb13": [8.45, 7.42, 4.72], "Nb14": [11.64, 7.8, 3.93], "Nb15": [4.45, 2.54, 7.27], "Nb16": [4.84, 9.69, 11.32], "Nb17": [7.38, 2.85, 9.11], "Nb18": [4.88, 6.33, 2.7], "Nb19": [8.22, 8.67, 9.58], "Nb20": [0.41, 5.66, 10.1], "Nb21": [8.89, 1.68, 2.22], "Nb22": [4.58, 11.41, 5.07], "Nb23": [0.83, 11.32, 3.8], "Nb24": [3.16, 1.67, 0.41], "Nb25": [9.33, 5.88, 8.01], "Nb26": [3.36, 6.82, 8.75], "Nb27": [10.09, 7.29, 0.98], "Nb28": [10.92, 9.35, 7.28], "Nb29": [5.66, 3.29, 1.01], "Nb30": [5.6, 3.68, 4.57], "O31": [0.55, 2.57, 7.08], "O32": [9.12, 7.92, 11.44], "O33": [4.17, 7.73, 4.01], "O34": [11.04, 6.0, 12.29], "O35": [8.21, 5.82, 3.73], "O36": [5.47, 10.42, 3.51], "O37": [7.19, 9.56, 8.24], "O38": [9.99, 12.15, 1.37], "O39": [10.49, 0.82, -1.7], "O40": [3.96, 7.71, 1.37], "O41": [9.75, 2.8, 5.75], "O42": [4.13, 2.53, 5.24], "O43": [11.93, 7.79, 10.79], "O44": [4.77, 5.55, 8.98], "O45": [2.79, 2.76, 10.28], "O46": [1.93, 0.61, 9.08], "O47": [2.37, 6.08, 10.71], "O48": [7.7, 6.59, 9.14], "O49": [9.35, 10.58, 6.9], "O50": [2.84, 3.19, 7.82], "O51": [5.41, 2.15, 3.33], "O52": [1.75, 4.51, 5.46], "O53": [2.94, 11.13, 4.53], "O54": [3.98, 11.17, 11.95], "O55": [4.82, 10.13, 9.47], "O56": [0.87, 9.41, 3.04], "O57": [3.27, 6.6, 6.67], "O58": [9.48, 3.37, 2.92], "O59": [10.19, 8.12, 5.31], "O60": [9.85, 7.58, 2.89], "O61": [4.17, 11.39, 7.31], "O62": [8.54, 4.27, 8.42], "O63": [0.89, 2.18, 4.26], "O64": [4.3, 7.54, 10.4], "O65": [8.35, 1.92, 10.3], "O66": [7.4, 3.32, 4.95], "O67": [10.93, 4.8, 4.67], "O68": [11.14, 9.9, 11.85], "O69": [8.16, 10.55, 1.92], "O70": [0.44, 10.28, 5.51], "O71": [10.45, 5.92, 9.6], "O72": [6.74, 7.34, 5.71], "O73": [7.89, 1.93, 7.56], "O74": [4.99, 5.6, 4.65], "O75": [9.43, 8.01, 8.16], "O76": [6.58, 8.27, 10.51], "O77": [-0.81, 0.88, 2.57], "O78": [0.7, 6.99, 1.65], "O79": [1.66, 5.92, 8.36], "O80": [6.46, 0.56, 5.78], "O81": [6.72, 4.38, 10.44], "O82": [8.93, 10.21, 10.26], "O83": [5.55, 2.26, 8.82], "O84": [5.95, 6.1, 12.02], "O85": [4.77, 9.42, 5.85], "O86": [0.52, 3.81, 9.87], "O87": [3.72, 3.36, 1.14], "O88": [3.06, 5.69, 2.24], "O89": [11.55, 9.89, 8.91], "O90": [4.96, 7.95, 7.81], "O91": [5.75, 4.5, 2.75], "O92": [1.84, 1.26, 1.68], "O93": [11.93, 7.75, 7.34], "O94": [2.58, 9.11, 11.28], "O95": [8.25, 1.01, 3.88], "O96": [8.87, 5.9, 6.17], "O97": [5.19, 1.59, 0.39], "O98": [5.5, 3.93, 6.63], "O99": [2.48, 8.59, 8.67], "O100": [11.13, 5.18, 7.26], "O101": [6.44, 10.24, 12.13], "O102": [7.82, 9.0, 4.05], "O103": [1.27, 6.96, 4.52], "O104": [7.43, 2.61, 1.48], "C105": [6.32, 7.53, 2.49]}}, "gap_in_hse06_ev": 4.23, "gap_in_r2scan_ev": 3.12, "levels": [{"charges": "+2/+1", "above_valence_edge_in_hse06_ev": 3.5, "below_conduction_edge_in_hse06_ev": 0.73, "above_valence_edge_in_r2scan_ev": 2.61, "notes_on_hse06": ["Here the spin changes on the atoms beside the C, and hardly on the C itself."]}, {"charges": "+1/0", "above_valence_edge_in_hse06_ev": 3.56, "below_conduction_edge_in_hse06_ev": 0.67, "above_valence_edge_in_r2scan_ev": 2.73}, {"charges": "0/−1", "above_valence_edge_in_hse06_ev": 3.9, "below_conduction_edge_in_hse06_ev": 0.33, "above_valence_edge_in_r2scan_ev": 3.06, "notes_on_hse06": ["Here neither charge is the lowest anywhere in the gap.", "Here a carrier lies mainly on the film's atoms beyond the defect's first neighbours at charge −1, in a trap that the film has anyway or that the defect made."]}, {"charges": "−1/−2", "above_valence_edge_in_hse06_ev": 3.14, "below_conduction_edge_in_hse06_ev": 1.09, "above_valence_edge_in_r2scan_ev": 2.45, "notes_on_hse06": ["Here a carrier lies mainly on the film's atoms beyond the defect's first neighbours at charge −1, in a trap that the film has anyway or that the defect made."]}, {"charges": "0/−2", "above_valence_edge_in_hse06_ev": 3.52, "below_conduction_edge_in_hse06_ev": 0.71, "above_valence_edge_in_r2scan_ev": 2.75}, {"charges": "+1/−2", "above_valence_edge_in_hse06_ev": 3.54, "below_conduction_edge_in_hse06_ev": 0.7, "above_valence_edge_in_r2scan_ev": 2.75}], "vertical_levels": [{"from_charge": "+1", "to_charge": "+2", "above_valence_edge_in_hse06_ev": 2.25, "below_conduction_edge_in_hse06_ev": 1.98}, {"from_charge": "0", "to_charge": "+1", "above_valence_edge_in_hse06_ev": 2.46, "below_conduction_edge_in_hse06_ev": 1.77}, {"from_charge": "−2", "to_charge": "−1", "above_valence_edge_in_hse06_ev": 1.31, "below_conduction_edge_in_hse06_ev": 2.92}], "u_by_charge_in_hse06_ev": {"+1": 0.07}, "states_in_hse06": [{"charge": "+2", "unpaired_electrons": 2, "carriers": "on or beside the defect", "lowest_of_the_charges_tried_at_fermi_levels": "below 3.50 eV", "formation_energy_in_r2scan_ev": 0.9, "correction_included_in_hse06_ev": 0.19, "bonds_of_the_added_C": "O at 1.16, Nb at 2.02 Å", "new_bonds_between_anions": ["O102–C105 at 1.16 Å"], "atoms_with_most_spin": [{"atom": "Nb18", "spin": 0.93, "from_the_added_atom_angstrom": 2.0, "bonds": "C at 2.02, O at 2.05, O at 2.11, O at 2.11, O at 2.15, O at 2.15, O at 2.16 Å"}, {"atom": "C105", "spin": 0.48}, {"atom": "O102", "spin": 0.19, "from_the_added_atom_angstrom": 1.2, "bonds": "C at 1.16, Nb at 2.54 Å"}], "other_minima": [{"uncorrected_energy_over_this_in_hse06_ev": 0.23, "unpaired_electrons": 0}, {"uncorrected_energy_over_this_in_hse06_ev": 0.27, "unpaired_electrons": 0}], "unpaired_electrons_tried_in_either_method": [0, 2], "starts": {"HSE06": 4, "r²SCAN": 19}, "largest_force_ev_per_angstrom": 0.027, "relaxed_positions_of_atoms_that_moved_over_0.15_angstrom": {"Nb1": [6.37, 10.97, 1.94], "Nb5": [4.85, 7.53, 5.46], "Nb11": [9.17, 4.11, 4.27], "Nb13": [8.54, 7.29, 4.84], "Nb20": [0.54, 5.65, 10.17], "Nb21": [9.12, 1.47, 2.22], "Nb23": [0.9, 11.34, 3.94], "Nb24": [3.04, 1.57, 0.38], "Nb25": [9.42, 5.94, 8.18], "Nb26": [3.57, 6.91, 8.5], "Nb29": [5.62, 3.34, 1.16], "O33": [4.14, 7.86, 3.89], "O35": [8.23, 5.7, 3.86], "O36": [5.61, 10.58, 3.53], "O38": [10.15, 12.08, 1.33], "O43": [12.06, 7.79, 10.89], "O44": [4.88, 5.55, 8.88], "O45": [2.64, 2.71, 10.32], "O47": [2.23, 5.81, 11.05], "O51": [5.25, 2.29, 3.28], "O57": [3.26, 6.77, 6.44], "O58": [9.35, 3.33, 2.64], "O59": [10.13, 8.34, 5.24], "O64": [4.22, 7.38, 10.31], "O71": [10.59, 6.07, 9.57], "O72": [6.85, 7.8, 5.38], "O74": [5.11, 5.69, 4.64], "O79": [1.86, 6.01, 8.34], "O81": [6.74, 4.33, 10.58], "O86": [0.48, 3.86, 9.73], "O90": [5.06, 7.95, 7.64], "O91": [5.93, 4.49, 2.73], "O95": [8.38, 0.92, 3.92], "O96": [8.86, 6.21, 6.3], "O97": [5.14, 1.45, 0.52], "O102": [7.41, 8.24, 2.77], "O104": [7.24, 2.11, 1.55], "C105": [6.57, 7.46, 2.58]}}, {"charge": "+1", "unpaired_electrons": 1, "carriers": "on or beside the defect", "lowest_of_the_charges_tried_at_fermi_levels": "above 3.50 eV and below 3.54 eV", "formation_energy_in_r2scan_ev": 3.51, "correction_included_in_hse06_ev": 0.04, "bonds_of_the_added_C": "O at 1.20, Nb at 1.94 Å", "new_bonds_between_anions": ["O102–C105 at 1.20 Å"], "atoms_with_most_spin": [{"atom": "Nb18", "spin": 0.41, "from_the_added_atom_angstrom": 1.9, "bonds": "C at 1.94, O at 2.07, O at 2.11, O at 2.13, O at 2.18, O at 2.18, O at 2.26 Å"}, {"atom": "C105", "spin": 0.34}, {"atom": "O102", "spin": 0.11, "from_the_added_atom_angstrom": 1.2, "bonds": "C at 1.20, Nb at 2.22 Å"}], "unpaired_electrons_tried_in_either_method": [1, 3], "starts": {"HSE06": 2, "r²SCAN": 22}, "largest_force_ev_per_angstrom": 0.025, "relaxed_positions_of_atoms_that_moved_over_0.15_angstrom": {"Nb1": [6.36, 10.96, 1.94], "Nb5": [4.84, 7.56, 5.35], "Nb11": [9.14, 4.15, 4.3], "Nb16": [4.79, 9.57, 11.23], "Nb21": [9.09, 1.51, 2.22], "Nb24": [3.05, 1.55, 0.36], "Nb26": [3.58, 6.89, 8.47], "Nb29": [5.61, 3.37, 1.17], "O33": [3.79, 7.7, 3.93], "O35": [8.22, 5.73, 3.87], "O36": [5.58, 10.58, 3.52], "O45": [2.62, 2.7, 10.32], "O47": [2.23, 5.85, 10.98], "O51": [5.22, 2.29, 3.28], "O57": [3.27, 6.76, 6.46], "O58": [9.32, 3.35, 2.67], "O59": [10.11, 8.34, 5.23], "O64": [4.25, 7.42, 10.31], "O71": [10.58, 6.09, 9.53], "O72": [6.87, 7.81, 5.53], "O79": [1.84, 6.02, 8.33], "O86": [0.47, 3.87, 9.7], "O87": [3.78, 3.29, 0.99], "O88": [2.92, 5.59, 2.16], "O90": [5.05, 7.94, 7.63], "O95": [8.38, 0.92, 3.92], "O96": [8.87, 6.18, 6.28], "O97": [5.14, 1.46, 0.52], "O102": [7.42, 8.19, 3.04], "O103": [1.09, 6.93, 4.49], "O104": [7.23, 2.13, 1.56], "C105": [6.45, 7.51, 2.86]}}, {"charge": "0", "unpaired_electrons": 0, "carriers": "on or beside the defect", "formation_energy_in_r2scan_ev": 6.25, "bonds_of_the_added_C": "O at 1.27, Nb at 1.95 Å", "new_bonds_between_anions": ["O102–C105 at 1.27 Å"], "other_minima": [{"uncorrected_energy_over_this_in_hse06_ev": 0.16, "unpaired_electrons": 0}], "unpaired_electrons_tried_in_either_method": [0, 2], "starts": {"HSE06": 2, "r²SCAN": 27}, "largest_force_ev_per_angstrom": 0.042, "relaxed_positions_of_atoms_that_moved_over_0.15_angstrom": {"Nb1": [6.4, 10.89, 2.05], "Nb5": [4.75, 7.56, 5.41], "Nb11": [9.17, 4.03, 4.31], "Nb13": [8.19, 7.38, 4.64], "Nb14": [11.46, 7.86, 3.91], "Nb16": [4.83, 9.54, 11.28], "Nb18": [5.06, 6.41, 2.74], "Nb21": [9.17, 1.47, 2.22], "Nb23": [0.92, 11.28, 3.94], "Nb24": [3.12, 1.52, 0.4], "Nb26": [3.55, 6.87, 8.55], "Nb29": [5.68, 3.34, 1.19], "O33": [3.79, 7.65, 3.93], "O35": [8.2, 5.56, 4.06], "O36": [5.48, 10.61, 3.6], "O38": [10.2, 12.09, 1.32], "O45": [2.68, 2.68, 10.37], "O47": [2.24, 5.9, 11.01], "O51": [5.21, 2.3, 3.33], "O53": [2.91, 11.18, 4.67], "O57": [3.23, 6.75, 6.5], "O58": [9.33, 3.32, 2.61], "O59": [9.96, 8.33, 5.03], "O60": [9.75, 7.42, 2.79], "O61": [4.31, 11.45, 7.41], "O66": [7.38, 3.15, 4.94], "O67": [10.85, 4.65, 4.6], "O69": [8.33, 10.61, 1.89], "O71": [10.61, 6.07, 9.52], "O72": [6.73, 7.74, 5.67], "O75": [9.42, 8.12, 8.33], "O79": [1.82, 6.01, 8.33], "O81": [6.76, 4.31, 10.6], "O83": [5.61, 2.36, 8.92], "O87": [3.85, 3.28, 0.99], "O91": [5.95, 4.49, 2.78], "O92": [1.95, 1.18, 1.76], "O93": [11.76, 7.72, 7.31], "O95": [8.42, 0.89, 3.9], "O96": [8.83, 6.36, 6.36], "O97": [5.19, 1.41, 0.6], "O102": [7.27, 8.66, 3.23], "O103": [1.0, 6.92, 4.5], "O104": [7.25, 2.07, 1.6], "C105": [6.57, 7.61, 3.05]}}, {"charge": "−1", "unpaired_electrons": 1, "carriers": "some trapped elsewhere in the film", "formation_energy_in_r2scan_ev": 9.3, "correction_included_in_hse06_ev": 0.0, "bonds_of_the_added_C": "O at 1.27, Nb at 1.95 Å", "new_bonds_between_anions": ["O102–C105 at 1.27 Å"], "atoms_with_most_spin": [{"atom": "Nb23", "spin": 0.49, "from_the_added_atom_angstrom": 6.7, "bonds": "O at 1.95, O at 1.96, O at 1.96, O at 1.97, O at 2.05, O at 2.05 Å"}, {"atom": "Nb22", "spin": 0.1, "from_the_added_atom_angstrom": 4.8, "bonds": "O at 1.76, O at 2.00, O at 2.03, O at 2.06, O at 2.13, O at 2.23, O at 2.31 Å"}], "other_minima": [{"uncorrected_energy_over_this_in_hse06_ev": 0.64, "unpaired_electrons": 1, "carriers": "on or beside the defect"}], "unpaired_electrons_tried_in_either_method": [1], "starts": {"HSE06": 3, "r²SCAN": 16}, "largest_force_ev_per_angstrom": 0.016, "relaxed_positions_of_atoms_that_moved_over_0.15_angstrom": {"Nb1": [6.44, 10.94, 2.05], "Nb5": [4.76, 7.56, 5.42], "Nb11": [9.17, 4.02, 4.32], "Nb13": [8.19, 7.36, 4.63], "Nb14": [11.46, 7.83, 3.9], "Nb18": [5.07, 6.42, 2.74], "Nb21": [9.3, 1.42, 2.24], "Nb23": [1.01, 11.23, 3.97], "Nb26": [3.55, 6.88, 8.56], "Nb29": [5.7, 3.33, 1.19], "O33": [3.8, 7.67, 3.94], "O35": [8.21, 5.56, 4.01], "O36": [5.52, 10.62, 3.59], "O38": [10.13, 12.18, 1.22], "O45": [2.66, 2.68, 10.36], "O47": [2.23, 5.88, 11.02], "O51": [5.21, 2.3, 3.33], "O57": [3.24, 6.75, 6.5], "O58": [9.39, 3.29, 2.66], "O59": [9.95, 8.3, 5.03], "O60": [9.74, 7.43, 2.77], "O61": [4.28, 11.46, 7.43], "O66": [7.37, 3.17, 4.94], "O67": [10.85, 4.66, 4.62], "O69": [8.36, 10.6, 1.89], "O71": [10.6, 6.09, 9.53], "O72": [6.74, 7.71, 5.69], "O75": [9.4, 8.11, 8.3], "O79": [1.82, 6.02, 8.35], "O81": [6.76, 4.32, 10.59], "O83": [5.59, 2.37, 8.93], "O84": [6.09, 6.09, 12.09], "O86": [0.51, 3.86, 9.7], "O87": [3.86, 3.29, 0.98], "O91": [5.94, 4.49, 2.79], "O93": [11.75, 7.7, 7.32], "O96": [8.82, 6.31, 6.35], "O97": [5.19, 1.42, 0.6], "O102": [7.28, 8.66, 3.26], "O103": [1.03, 6.92, 4.52], "O104": [7.24, 2.1, 1.58], "C105": [6.57, 7.62, 3.05]}}, {"charge": "−2", "unpaired_electrons": 0, "lowest_of_the_charges_tried_at_fermi_levels": "above 3.54 eV", "formation_energy_in_r2scan_ev": 11.75, "correction_included_in_hse06_ev": 0.09, "bonds_of_the_added_C": "Nb at 1.90, Nb at 2.10, Nb at 2.12 Å", "unpaired_electrons_tried_in_either_method": [0, 2], "starts": {"HSE06": 1, "r²SCAN": 11}, "largest_force_ev_per_angstrom": 0.022, "relaxed_positions_of_atoms_that_moved_over_0.15_angstrom": {"Nb1": [6.65, 9.68, 2.57], "Nb8": [2.85, 7.4, 12.08], "Nb13": [7.74, 7.41, 4.03], "Nb14": [11.5, 7.85, 4.01], "O33": [3.94, 7.64, 4.02], "O35": [8.22, 5.55, 3.62], "O59": [10.39, 8.34, 5.4], "O69": [8.16, 10.68, 1.83], "O70": [0.46, 10.43, 5.58], "O72": [6.59, 7.28, 5.62], "O80": [6.52, 0.41, 5.73], "O91": [5.61, 4.43, 2.74], "O93": [12.08, 7.84, 7.3], "O96": [8.79, 5.62, 6.22], "O102": [7.96, 9.24, 3.96], "O103": [1.13, 6.85, 4.46], "C105": [6.4, 7.57, 2.68]}}], "notes_on_the_results": {"warnings": ["A later check found that this learned potential's quench tends to leave Nb₂O₅ too open. We haven't tested how that affects the defects."]}}